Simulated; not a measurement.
{"series": "recombinative desorption, as the site changes (reaction: F* + H* → HF(g); crystal: Si; face: (110); cover of the other sites: H; site's atoms: Ge and Ge)", "what_changes": "the site", "about": "These values are gathered from the members' own records, and the series may have further members that aren't given here. A pair of members is compared in the methods that have both. The methods disagree on it if two put it in opposite orders, each by more than any stated margin, and it's otherwise too close to tell if one is within that margin. Signs are counted likewise. A percentage is null where the mean size is within the margin. Agreement between methods doesn't show that they're right.", "quantities": [{"quantity": "the barrier from the lowest earlier minimum on the surface to the saddle, in eV", "methods_and_checks": [{"for": ["at two bonded surface atoms (Ge–F and Ge–H)"], "about": "Plane-wave PAW DFT on slabs in the DFT code, with no zero-point terms. A learned potential proposed the structures, r²SCAN+rVV10 converged them, and any other method is a single point on those. This sort of step missed our check against measurements. Against 6 measured barriers to the desorption of H₂ from Si, Ge and diamond, and of HCl and HBr from Ge, with zero-point terms added and the lowest of our mechanisms for each, r²SCAN+rVV10 was off by 0.33 eV on average (15% of their mean size), and too high in 4. On the same structures the error was 0.34 eV (15%) in HSE06-D3(BJ), 0.43 eV (19%) in rev-vdW-DF2, 0.49 eV (21%) in RPBE. Of 8 differences over 0.3 eV between those cases, r²SCAN+rVV10 had the right sign in 8, and was off by 0.63 eV (39%) on average. Most of the references rest on desorption peaks with an assumed prefactor, and are uncertain by about 15%. The largest misses, on diamond, are each for one mechanism. RPBE has no dispersion term, so can put a state that dispersion binds, as it does a large adsorbed molecule, far too high. The methods' agreement is therefore also counted without it. A value “on a cluster” is a hybrid's on the slab, corrected to the named method on a cluster that is cut from it, and so isn't independent of that hybrid's."}, {"for": ["at two top atoms that face each other across a trough (Ge–F and Ge–H)"], "about": "Plane-wave PAW DFT on slabs in the DFT code, with no zero-point terms. A learned potential proposed the structures, r²SCAN+rVV10 converged them, and any other method is a single point on those. This sort of step missed our check against measurements. Against 6 measured barriers to the desorption of H₂ from Si, Ge and diamond, and of HCl and HBr from Ge, with zero-point terms added and the lowest of our mechanisms for each, r²SCAN+rVV10 was off by 0.33 eV on average (15% of their mean size), and too high in 4. On the same structures the error was 0.34 eV (15%) in HSE06-D3(BJ), 0.43 eV (19%) in rev-vdW-DF2, 0.49 eV (21%) in RPBE. Of 8 differences over 0.3 eV between those cases, r²SCAN+rVV10 had the right sign in 8, and was off by 0.63 eV (39%) on average. Most of the references rest on desorption peaks with an assumed prefactor, and are uncertain by about 15%. The largest misses, on diamond, are each for one mechanism. RPBE has no dispersion term, so can put a state that dispersion binds, as it does a large adsorbed molecule, far too high. The methods' agreement is therefore also counted without it."}], "members": [{"member": "at two bonded surface atoms (Ge–F and Ge–H)", "r²SCAN+rVV10": 2.13, "CCSD(T) on a cluster": 2.34, "HSE06-D3(BJ)": 2.18, "rev-vdW-DF2": 1.92, "RPBE": 1.98, "ωB97M-V on a cluster": 2.3}, {"member": "at two top atoms that face each other across a trough (Ge–F and Ge–H)", "r²SCAN+rVV10": 1.91, "HSE06-D3(BJ)": 1.86, "rev-vdW-DF2": 1.68, "RPBE": 1.65}], "agreement": {"margin": 0.03, "all methods but CCSD(T) on a cluster and RPBE and ωB97M-V on a cluster": {"on_each_member's_sign": {"agree": 2, "disagree": 0}, "on_each_pair's_order": {"agree": 1, "disagree": 0}}, "all methods": {"on_each_member's_sign": {"agree": 2, "disagree": 0}, "on_each_pair's_order": {"agree": 1, "disagree": 0}}, "HSE06-D3(BJ) against r²SCAN+rVV10": {"on_each_member's_sign": {"agree": 2, "disagree": 0}, "on_each_pair's_order": {"agree": 1, "disagree": 0}, "mean_difference": 0.0, "mean_absolute_difference_as_percent_of_the_mean_size": 2.5, "mean_absolute_difference_in_changes_between_members_as_percent_of_their_mean_size": 45.5}, "rev-vdW-DF2 against r²SCAN+rVV10": {"on_each_member's_sign": {"agree": 2, "disagree": 0}, "on_each_pair's_order": {"agree": 1, "disagree": 0}, "mean_difference": -0.22, "mean_absolute_difference_as_percent_of_the_mean_size": 10.9, "mean_absolute_difference_in_changes_between_members_as_percent_of_their_mean_size": 9.1}, "RPBE against r²SCAN+rVV10": {"on_each_member's_sign": {"agree": 2, "disagree": 0}, "on_each_pair's_order": {"agree": 1, "disagree": 0}, "mean_difference": -0.205, "mean_absolute_difference_as_percent_of_the_mean_size": 10.1, "mean_absolute_difference_in_changes_between_members_as_percent_of_their_mean_size": 50.0}}}, {"quantity": "the largest rise on the whole way from the reactants to the products, any desorption included, in eV", "methods_and_checks": [{"for": ["at two bonded surface atoms (Ge–F and Ge–H)"], "about": "Plane-wave PAW DFT on slabs in the DFT code, with no zero-point terms. A learned potential proposed the structures, r²SCAN+rVV10 converged them, and any other method is a single point on those. This sort of step missed our check against measurements. Against 6 measured barriers to the desorption of H₂ from Si, Ge and diamond, and of HCl and HBr from Ge, with zero-point terms added and the lowest of our mechanisms for each, r²SCAN+rVV10 was off by 0.33 eV on average (15% of their mean size), and too high in 4. On the same structures the error was 0.34 eV (15%) in HSE06-D3(BJ), 0.43 eV (19%) in rev-vdW-DF2, 0.49 eV (21%) in RPBE. Of 8 differences over 0.3 eV between those cases, r²SCAN+rVV10 had the right sign in 8, and was off by 0.63 eV (39%) on average. Most of the references rest on desorption peaks with an assumed prefactor, and are uncertain by about 15%. The largest misses, on diamond, are each for one mechanism. RPBE has no dispersion term, so can put a state that dispersion binds, as it does a large adsorbed molecule, far too high. The methods' agreement is therefore also counted without it. A value “on a cluster” is a hybrid's on the slab, corrected to the named method on a cluster that is cut from it, and so isn't independent of that hybrid's."}, {"for": ["at two top atoms that face each other across a trough (Ge–F and Ge–H)"], "about": "Plane-wave PAW DFT on slabs in the DFT code, with no zero-point terms. A learned potential proposed the structures, r²SCAN+rVV10 converged them, and any other method is a single point on those. This sort of step missed our check against measurements. Against 6 measured barriers to the desorption of H₂ from Si, Ge and diamond, and of HCl and HBr from Ge, with zero-point terms added and the lowest of our mechanisms for each, r²SCAN+rVV10 was off by 0.33 eV on average (15% of their mean size), and too high in 4. On the same structures the error was 0.34 eV (15%) in HSE06-D3(BJ), 0.43 eV (19%) in rev-vdW-DF2, 0.49 eV (21%) in RPBE. Of 8 differences over 0.3 eV between those cases, r²SCAN+rVV10 had the right sign in 8, and was off by 0.63 eV (39%) on average. Most of the references rest on desorption peaks with an assumed prefactor, and are uncertain by about 15%. The largest misses, on diamond, are each for one mechanism. RPBE has no dispersion term, so can put a state that dispersion binds, as it does a large adsorbed molecule, far too high. The methods' agreement is therefore also counted without it."}], "members": [{"member": "at two bonded surface atoms (Ge–F and Ge–H)", "r²SCAN+rVV10": 2.13, "CCSD(T) on a cluster": 2.34, "HSE06-D3(BJ)": 2.18, "rev-vdW-DF2": 1.92, "RPBE": 1.98, "ωB97M-V on a cluster": 2.3}, {"member": "at two top atoms that face each other across a trough (Ge–F and Ge–H)", "r²SCAN+rVV10": 2.11, "HSE06-D3(BJ)": 1.99, "rev-vdW-DF2": 1.98, "RPBE": 1.7}], "agreement": {"margin": 0.03, "all methods but CCSD(T) on a cluster and RPBE and ωB97M-V on a cluster": {"on_each_member's_sign": {"agree": 2, "disagree": 0}, "on_each_pair's_order": {"agree": 0, "disagree": 1}}, "all methods": {"on_each_member's_sign": {"agree": 2, "disagree": 0}, "on_each_pair's_order": {"agree": 0, "disagree": 1}}, "HSE06-D3(BJ) against r²SCAN+rVV10": {"on_each_member's_sign": {"agree": 2, "disagree": 0}, "on_each_pair's_order": {"agree": 0, "disagree": 0, "too_close_to_tell": 1}, "mean_difference": -0.035, "mean_absolute_difference_as_percent_of_the_mean_size": 4.0, "mean_absolute_difference_in_changes_between_members_as_percent_of_their_mean_size": null}, "rev-vdW-DF2 against r²SCAN+rVV10": {"on_each_member's_sign": {"agree": 2, "disagree": 0}, "on_each_pair's_order": {"agree": 0, "disagree": 0, "too_close_to_tell": 1}, "mean_difference": -0.17, "mean_absolute_difference_as_percent_of_the_mean_size": 8.0, "mean_absolute_difference_in_changes_between_members_as_percent_of_their_mean_size": null}, "RPBE against r²SCAN+rVV10": {"on_each_member's_sign": {"agree": 2, "disagree": 0}, "on_each_pair's_order": {"agree": 0, "disagree": 0, "too_close_to_tell": 1}, "mean_difference": -0.28, "mean_absolute_difference_as_percent_of_the_mean_size": 13.2, "mean_absolute_difference_in_changes_between_members_as_percent_of_their_mean_size": null}}}, {"quantity": "the reaction energy, in eV", "methods_and_checks": [{"for": ["at two bonded surface atoms (Ge–F and Ge–H)"], "about": "Plane-wave PAW DFT on slabs in the DFT code, with no zero-point terms. A learned potential proposed the structures, r²SCAN+rVV10 converged them, and any other method is a single point on those. This sort of step missed our check against measurements. Against 6 measured barriers to the desorption of H₂ from Si, Ge and diamond, and of HCl and HBr from Ge, with zero-point terms added and the lowest of our mechanisms for each, r²SCAN+rVV10 was off by 0.33 eV on average (15% of their mean size), and too high in 4. On the same structures the error was 0.34 eV (15%) in HSE06-D3(BJ), 0.43 eV (19%) in rev-vdW-DF2, 0.49 eV (21%) in RPBE. Of 8 differences over 0.3 eV between those cases, r²SCAN+rVV10 had the right sign in 8, and was off by 0.63 eV (39%) on average. Most of the references rest on desorption peaks with an assumed prefactor, and are uncertain by about 15%. The largest misses, on diamond, are each for one mechanism. RPBE has no dispersion term, so can put a state that dispersion binds, as it does a large adsorbed molecule, far too high. The methods' agreement is therefore also counted without it. A value “on a cluster” is a hybrid's on the slab, corrected to the named method on a cluster that is cut from it, and so isn't independent of that hybrid's."}, {"for": ["at two top atoms that face each other across a trough (Ge–F and Ge–H)"], "about": "Plane-wave PAW DFT on slabs in the DFT code, with no zero-point terms. A learned potential proposed the structures, r²SCAN+rVV10 converged them, and any other method is a single point on those. This sort of step missed our check against measurements. Against 6 measured barriers to the desorption of H₂ from Si, Ge and diamond, and of HCl and HBr from Ge, with zero-point terms added and the lowest of our mechanisms for each, r²SCAN+rVV10 was off by 0.33 eV on average (15% of their mean size), and too high in 4. On the same structures the error was 0.34 eV (15%) in HSE06-D3(BJ), 0.43 eV (19%) in rev-vdW-DF2, 0.49 eV (21%) in RPBE. Of 8 differences over 0.3 eV between those cases, r²SCAN+rVV10 had the right sign in 8, and was off by 0.63 eV (39%) on average. Most of the references rest on desorption peaks with an assumed prefactor, and are uncertain by about 15%. The largest misses, on diamond, are each for one mechanism. RPBE has no dispersion term, so can put a state that dispersion binds, as it does a large adsorbed molecule, far too high. The methods' agreement is therefore also counted without it."}], "members": [{"member": "at two bonded surface atoms (Ge–F and Ge–H)", "r²SCAN+rVV10": 1.92, "CCSD(T) on a cluster": 1.8, "HSE06-D3(BJ)": 1.73, "rev-vdW-DF2": 1.56, "RPBE": 1.3, "ωB97M-V on a cluster": 1.89}, {"member": "at two top atoms that face each other across a trough (Ge–F and Ge–H)", "r²SCAN+rVV10": 2.11, "HSE06-D3(BJ)": 1.99, "rev-vdW-DF2": 1.98, "RPBE": 1.7}], "agreement": {"margin": 0.03, "all methods but CCSD(T) on a cluster and RPBE and ωB97M-V on a cluster": {"on_each_member's_sign": {"agree": 2, "disagree": 0}, "on_each_pair's_order": {"agree": 1, "disagree": 0}}, "all methods": {"on_each_member's_sign": {"agree": 2, "disagree": 0}, "on_each_pair's_order": {"agree": 1, "disagree": 0}}, "HSE06-D3(BJ) against r²SCAN+rVV10": {"on_each_member's_sign": {"agree": 2, "disagree": 0}, "on_each_pair's_order": {"agree": 1, "disagree": 0}, "mean_difference": -0.155, "mean_absolute_difference_as_percent_of_the_mean_size": 7.7, "mean_absolute_difference_in_changes_between_members_as_percent_of_their_mean_size": 36.8}, "rev-vdW-DF2 against r²SCAN+rVV10": {"on_each_member's_sign": {"agree": 2, "disagree": 0}, "on_each_pair's_order": {"agree": 1, "disagree": 0}, "mean_difference": -0.245, "mean_absolute_difference_as_percent_of_the_mean_size": 12.2, "mean_absolute_difference_in_changes_between_members_as_percent_of_their_mean_size": 121.1}, "RPBE against r²SCAN+rVV10": {"on_each_member's_sign": {"agree": 2, "disagree": 0}, "on_each_pair's_order": {"agree": 1, "disagree": 0}, "mean_difference": -0.515, "mean_absolute_difference_as_percent_of_the_mean_size": 25.6, "mean_absolute_difference_in_changes_between_members_as_percent_of_their_mean_size": 110.5}}}]}